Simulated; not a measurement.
{"material": "amorphous Hf₈₂Sc₁₂Si₆ oxynitride with 30% N", "family": "amorphous high-κ oxides", "design": {"base": "Hf", "second": "Si", "second_percent": 6, "third": "Sc", "third_percent": 12, "fourth": null, "fourth_percent": 0, "nitrogen": 30}, "nominal_atomic_percent": {"Hf": 30.52, "N": 18.83, "O": 43.95, "Sc": 4.47, "Si": 2.23}, "method": "The learned potential PET-MAD-S 1.6 cooled 6 melts of about 100 atoms (starting temperature 4300 to 4500 K) at 95 to 880 K/ps, with its pressure corrected to DFT's, to 45% of their starting temperature, and then to 300 K in a few ps. r²SCAN+rVV10 then relaxed each glass's atoms and volume at 0 K. Springs kept the hot anions from pairing. So fast a quench leaves more disorder than a real glass has, and the composition may really crystallise or unmix. VASP then calculated the cells in r²SCAN+rVV10 at one k-point, without spin. A cell counts as relaxed if no force is over 0.15 eV/Å. A learned potential proposes how the ions follow a strain or a field, and directions in which it slides are pinned. That can leave one cell's modulus a fifth too high. The moduli are Voigt's averages, an upper bound. Neighbours are counted within 1.32 times the cation's usual distance to its three nearest anions, and their means are over the cations. The mean bond length averages each kind of bond's median. The formation energy is from the elements' crystals and molecules, whose runs had their own cutoff and k-meshes, with no correction. The electrons' responses are plain r²SCAN's. The spectrum is of independent electrons on a finer mesh, with the empty bands raised by HSE06's shift. Tauc's line is fitted where α is 30,000 to 200,000 per cm, and no gap is given where it ends well below the cells' lowest transitions. The index is at 633 nm, from ε∞ in a finite field, with that spectrum's dispersion.", "check_against_measurements": {"summary": "Against measurements on dense films and bulk glasses of oxides and oxynitrides, this method's mean error, and its root-mean-square error in a change, were: density 1% low and 5% (45 cases); Young's modulus 18% low and 21% (29 cases); index 1% high and 3% (34 cases); dielectric constant κ 3% low and 37% (76 cases); Tauc gap 13% low and 23% (31 cases, and 1 with no value). Over amorphous materials of all sorts, they were 1% high and 2% for 50 bond lengths, and 1% high and 13% for 53 coordination numbers. No formation energy or thermal conductivity was compared.", "properties": {"density": {"bar": "met", "least_change_taken_as_resolved": "12%"}, "Young's modulus": {"bar": "missed, with an error in a change of 21% (23% among films), against a bar of 11% and 64% for predicting no change", "least_change_taken_as_resolved": "26%"}, "refractive index": {"bar": "missed, with an error in a change of 4.1% among films, against a bar of 3.5% and 19% for predicting no change", "least_change_taken_as_resolved": "7%"}, "dielectric constant κ": {"bar": "missed, with an error in a change of 37% (45% among films), against a bar of 15% and 90% for predicting no change", "least_change_taken_as_resolved": "57%"}, "Tauc gap": {"bar": "missed, with an error in a change of 23%, against a bar of 9% and 39% for predicting no change", "least_change_taken_as_resolved": "26%"}, "mean bond length": {"bar": "missed, with an error in a change of 2.7% among films, against a bar of 2% and 22% for predicting no change", "least_change_taken_as_resolved": "4%"}, "mean coordination number": {"bar": "missed, with an error in a change of 13% (15% among films), against a bar of 10% and 69% for predicting no change", "least_change_taken_as_resolved": "17%"}}}, "density_g_per_cm3": {"mean": 8.823, "standard_error": 0.053, "cells": 6}, "youngs_modulus_gpa": {"mean": 141.821, "standard_error": 4.964, "cells": 6}, "refractive_index": {"mean": 2.291, "standard_error": 0.01, "cells": 4}, "static_dielectric_constant": {"mean": 22.723, "standard_error": 1.6, "cells": 4}, "tauc_gap_ev": {"mean": 3.72, "standard_error": 0.034, "cells": 4}, "mean_coordination": {"mean": 5.884, "standard_error": 0.041, "cells": 6}, "mean_bond_length_angstrom": {"mean": 2.106, "standard_error": 0.003, "cells": 6}, "formation_energy_ev_per_atom": {"mean": -3.04, "standard_error": 0.009, "cells": 6}, "reuss_lower_bound_on_youngs_modulus_gpa": 98.74, "neighbours": {"Hf": {"N": {"number": 2.076, "median_distance_angstrom": 2.133}, "O": {"number": 3.978, "median_distance_angstrom": 2.117}}, "N": {"Hf": {"number": 3.381, "median_distance_angstrom": 2.133}, "Sc": {"number": 0.319, "median_distance_angstrom": 2.183}, "Si": {"number": 0.186, "median_distance_angstrom": 1.704}}, "O": {"Hf": {"number": 2.762, "median_distance_angstrom": 2.117}, "Sc": {"number": 0.438, "median_distance_angstrom": 2.119}, "Si": {"number": 0.117, "median_distance_angstrom": 1.657}}, "Sc": {"N": {"number": 1.333, "median_distance_angstrom": 2.183}, "O": {"number": 4.296, "median_distance_angstrom": 2.119}}, "Si": {"N": {"number": 1.615, "median_distance_angstrom": 1.704}, "O": {"number": 2.385, "median_distance_angstrom": 1.657}}}, "spectrum": {"note": "Near and below the gap it includes the defect states that so fast a quench leaves.", "photon_energy_ev": [2.7, 3.2, 3.7, 4.2, 4.7, 5.2, 5.7, 6.2, 6.7], "epsilon_2": [0.0, 0.0, 0.02, 0.349, 1.329, 2.396, 3.526, 4.425, 5.044]}, "notes_on_the_results": {"remarks": ["2 of the 6 melts showed Bragg peaks at first, and ended amorphous only when cooled again, faster.", "HSE06's highest filled and lowest empty levels at Γ, which may be a defect's, lie 3.70, 3.60, 3.84, 4.03 eV apart in the cells. It puts the six levels on each side of the gap 0.88 eV further apart, on average, than r²SCAN does.", "Tauc's line is fitted to the cells' mean r²SCAN spectrum of independent electrons, raised by that much, where α is 30,000 to 200,000 cm⁻¹. α first reaches 10,000 cm⁻¹ at 3.90 eV and 100,000 cm⁻¹ at 4.65 eV.", "The cells' own indices are 2.304, 2.298, 2.260, 2.301, and those cells' mean density is 8.825 g/cm³."]}, "run_times": ["melt and quench on the learned potential PET-MAD-S 1.6 (with VASP's single points, to correct its pressure), 6 runs (97 to 105 atoms): 5,692 to 9,178 s each on 4 vCPUs (AMD EPYC, Intel Xeon).", "r²SCAN+rVV10 relaxation in VASP, 6 runs (97 to 105 atoms): 462 to 2,259 s each on 16 vCPUs (AMD EPYC, Intel Xeon).", "r²SCAN response to a field in VASP, 4 runs (97 to 105 atoms): 1,316 to 2,577 s each on 16 vCPUs (AMD EPYC, Intel Xeon).", "r²SCAN+rVV10 force constants in VASP, 4 runs (97 to 105 atoms): 787 to 1,097 s each on 16 vCPUs (AMD EPYC, Intel Xeon).", "r²SCAN+rVV10 elastic constants in VASP, 6 runs (97 to 105 atoms): 1,179 to 1,694 s each on 16 vCPUs (AMD EPYC, Intel Xeon).", "HSE06 levels in VASP, 4 runs (97 to 105 atoms): 248 to 412 s each on 16 vCPUs (AMD EPYC).", "r²SCAN optical spectrum in VASP, 4 runs (97 to 105 atoms): 729 to 861 s each on 16 vCPUs (AMD EPYC, Intel Xeon)."]}